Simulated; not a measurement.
{"formula": "Li2CaPbCl6", "space_group": "R3", "property": "band gap", "method": {"name": "HSE06, without phonons or spin–orbit coupling, but for the values that name the coupling", "program": "dft", "known_error": "In our tests on ten halides of Tl or Pb, HSE06 without spin–orbit coupling missed the measured gap by 0.3 eV on average, either way."}, "notes": ["The change that spin–orbit coupling makes to the gap is from HSE06 made self-consistent with it.", "In our tests on five halides of Tl or Pb, HSE06's gap with the coupling was 0.4 to 1.0 eV narrower than the measured one.", "Coordinates of k are in the reciprocal axes of the conventional cell."], "structure": {"cell": {"a": 6.8, "c": 18.09}, "sites": [["Li", "3a", 0, 0, 0], ["Li", "3a", 0, 0, 0.4999], ["Ca", "3a", 0, 0, 0.2013], ["Pb", "3a", 0, 0, 0.7065], ["Cl", "9b", 0.007, 0.372, 0.2635], ["Cl", "9b", 0.0097, 0.609, 0.7648]], "relaxed_in": "r²SCAN", "starting_structure": "a calculated one from the Alexandria database"}, "values": {"band_gap_eV": 5.15, "gap_type": "direct", "valence_top_at": "zone-boundary point k = (0, 0, 1.5)", "conduction_bottom_at": "zone-boundary point k = (0, 0, 1.5)", "least_direct_gap_eV": 5.15, "band_gap_with_spin_orbit_eV": 4.53, "least_direct_gap_with_spin_orbit_eV": 4.53}, "ground_state": {"method": "r²SCAN", "program": "dft", "energy_above_hull_meV_per_atom": 27, "band_gap_eV": 4.55, "band_gap_with_spin_orbit_eV": 3.9, "magnetic_order": "none"}, "run_times": {"this_property": ["HSE06 single point with band energies, 2 runs (10 atoms): 8 s (16 k-points, bands at 3 k-points) and 27 s (25 k-points, bands at 4 k-points) on 16 vCPUs.", "HSE06+SOC single point with band energies (10 atoms, 16 k-points, bands at 3 k-points): 96 s on 16 vCPUs (Intel Xeon).", "Together these used 35 vCPU-minutes."]}}